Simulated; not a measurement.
{"formula": "Pa3N4Se", "space_group": "P4/mmm", "property": "band gap", "method": {"name": "HSE06, without phonons or spin–orbit coupling", "program": "dft", "known_error": "In our tests HSE06 and r²SCAN disagreed on which magnets are half-metals, as on Co₂MnSi and Co₂FeSi, and we have no test of one spin's gap against measurement."}, "notes": ["HSE06 exaggerates a metal's splitting of the spins, and can make a half-metal of one that really has no such gap, or no moments.", "The calculation keeps the crystal's symmetry, so it could miss a gap that needs orbitals or charges to order, or atoms to pair.", "The remaining notes are on the crystal's structure and ground state.", "Few compounds of Pa have been made, so a missing competing phase is likelier than usual.", "DFT can miss strong correlation in the 5f bands of protactinium, so the real states at the Fermi level may be quite different.", "r²SCAN can give a metal moments that are too large, or that the real one lacks, and can choose the wrong order."], "caution": "The crystal's structure or ground state is in some doubt; see the notes after the results.", "values": {"band_gap_eV": 0.0, "gap_of_one_spin_eV": 2.47, "sizes_of_the_largest_moments_within_atomic_spheres_μB": {"Pa": 0.25}}, "structure": {"cell": {"a": 3.867, "c": 8.751}, "sites": [["Pa", "1a", 0, 0, 0], ["Pa", "2h", 0.5, 0.5, 0.2845], ["N", "4i", 0, 0.5, 0.1595], ["Se", "1b", 0, 0, 0.5]], "relaxed_in": "r²SCAN", "starting_structure": "a calculated one from the Alexandria database"}, "ground_state": {"method": "r²SCAN", "program": "dft", "energy_above_hull_meV_per_atom": 0, "band_gap_eV": 0.0, "band_gap_with_spin_orbit_eV": 0.0, "magnetic_order": "ferromagnetic"}, "notes_on_the_results": {"notes": ["The bands touch, cross or nearly do, so any gap is under 0.05 eV.", "The band edges aren't followed once the gap has closed, so how far the bands overlap or have crossed is unknown.", "It is a half-metal in HSE06: the minority spin has a gap of 2.47 eV, with the Fermi level about 2.1 eV above the gap's lower edge.", "In r²SCAN it is a half-metal too.", "The remaining notes are on the crystal's structure and ground state.", "The ground state's bands, in r²SCAN, touch or overlap only slightly, and that functional can close a real gap."]}, "run_times": {"this_property": ["HSE06 single point with band energies, 2 runs (8 atoms, 147 k-points, bands at 9 k-points, spin-polarised): 3.3 to 3.5 min each on 16 vCPUs.", "PBEsol+U single point, 4 runs (8 atoms, 16 k-points, spin-polarised): 9 to 30 s each on 4 vCPUs (Intel Xeon), summing to 66 s.", "PBEsol+U search for the lowest filling of the orbitals (8 atoms, 16 k-points, spin-polarised, light settings): 28 s on 4 vCPUs (Intel Xeon).", "Together these used 1.9 vCPU-hours."]}}